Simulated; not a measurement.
{"formula": "LaYGaGe", "space_group": "Amm2", "property": "magnetic ground state among collinear orders", "method": {"name": "r²SCAN", "program": "dft", "known_error": "On metals with no moment on V to Ni or in an f shell in our tests, it told rightly whether a magnet has a net moment or is an antiferromagnet in 4 of 7, gave moments to 7 of 18 that have no magnetic order, and made weak magnets' moments several times too large. Its competing phases and elements may have used any of our builds. Put on one zero, their energies agreed within 0.13 meV per atom in nine of ten, but about one magnetic run in fifty ended in another state."}, "notes": ["The moments are spins alone, and a site's is that within a sphere whose radius is about 0.4 of its atom's shortest bond."], "caution": "Some of these results are doubtful; see the notes after them.", "structure": {"cell": {"a": 4.086, "b": 4.438, "c": 11.239}, "sites": [["La", "2a", 0, 0, 0], ["Y", "2b", 0.5, 0, 0.2814], ["Ga", "2b", 0.5, 0, 0.5741], ["Ge", "2a", 0, 0, 0.7195]], "relaxed_in": "r²SCAN", "starting_structure": "a calculated one from the Alexandria database"}, "values": {"magnetic_order": "antiferromagnetic", "kind_of_order_is_decided_in_this_method": true, "net_moment_μB_per_formula_unit": 0.0, "site_moments_μB": {"La": [0.11, -0.11], "Y": [0.15, -0.15], "Ga": [0.01, -0.01], "Ge": [0.02, -0.02]}, "list_of_orders": [{"order": "parallel spins", "energy_meV_per_magnetic_atom": 0}, {"order": "the ground state's order (spins opposed in all of the La–Y pairs at 3.74 Å and none of the Y–Y pairs at 4.45 Å)", "energy_meV_per_magnetic_atom": 0.4}, {"order": "spins opposed in all of the Y–Y pairs at 4.45 Å", "energy_meV_per_magnetic_atom": 2.1}]}, "ground_state": {"method": "r²SCAN", "program": "dft", "energy_above_hull_meV_per_atom": 54}, "notes_on_the_results": {"notes": ["By their coarse meshes of k-points, the list's energies can be several meV off.", "Spins are opposed in all of the La–Y pairs at 3.77 Å and in none at 3.89 Å. Each spin is spread over several atoms or lies between them. The spin density's absolute value adds up to 0.82 μB per formula unit, and the moments within atomic spheres, without their signs, to 0.29. The state that counts as parallel spins has a net moment of 0.68 μB per formula unit. DFT often gives a metal weak moments that the real one lacks, so this one's may not be real.", "This is the lowest state found from 11 collinear starts. The list's distances and energies, per La or Y atom, are from rougher runs with fewer k-points, on the structure relaxed from parallel spins. With the two compared states relaxed and with the full k-points, this state lies 2.8 meV per La or Y atom below parallel spins. The list leaves out the starts that lost their opposed spins, or that were compared only on other k-points."]}}